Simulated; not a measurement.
{"formula": "SbSe", "space_group": "P-3m1", "property": "optical response and colour of a metal", "method": {"name": "r²SCAN+rVV10", "program": "dft", "known_error": "In our tests on 21 metals, its reflectance near 633 nm missed the measured one by 4 percentage points in the median, but by 19 to 28 in copper, TiN and AuAl₂, and in an earlier test by 38 in VN."}, "notes": ["The spectrum is that of independent particles, without local fields or spin–orbit coupling. The free electrons' damping isn't calculated, but taken as 0.1 eV. The transitions between bands are smeared by 0.1 eV, and their lifetimes, which would smooth peaks and dips, are left out.", "A reflectance is a flat surface's at normal incidence, and the colour is that of its mirror reflection in daylight. They and ε are means over polarisations. The film is free-standing and has that mean ε, and the sunlight is AM1.5G. The sphere is far smaller than the wavelength, and a value for a range is a mean over photon energy.", "Local fields would change ε most for light polarised perpendicular to its layers."], "caution": "Some of these results are doubtful; see the notes after them.", "structure": {"cell": {"a": 4.076, "c": 23.393}, "sites": [["Sb", "2c", 0, 0, 0.1244], ["Sb", "2d", "1/3", "2/3", 0.2826], ["Sb", "2d", "1/3", "2/3", 0.5345], ["Se", "2c", 0, 0, 0.3483], ["Se", "2d", "1/3", "2/3", 0.0596], ["Se", "2d", "1/3", "2/3", 0.796]], "relaxed_in": "r²SCAN+rVV10", "starting_structure": "a calculated one, made by putting other elements into a structure from the Materials Project or the Crystallography Open Database and relaxing it with the learned potential PET-OMat"}, "values": {"unscreened_plasma_energy_of_free_electrons_eV": null, "polarisation_of_plasmon_and_onset": "none, as they are those of the mean ε", "lowest_plasmon_eV": null, "interband_onset_eV": null, "reflectance_percent": {"450 nm": 62, "550 nm": 60, "633 nm": 56, "650 nm": 56}, "permittivity_at_633_nm": {"ε1": 23, "ε2": 30}, "interband_ε2": {"0.5 eV": 13, "0.75 eV": 14, "1 eV": 14, "1.25 eV": 17, "1.5 eV": 19, "2 eV": 31, "3 eV": 24, "5 eV": 4.4}, "colour_CIELAB": {"L*": 82, "a*": -2, "b*": -2, "C*": 3}, "sunlight_absorbed_by_an_opaque_piece_percent": 45, "daylight_through_a_10_nm_film_percent": 11, "width_of_hyperbolic_range_eV": 0.0, "absorption_of_a_small_sphere_in_water_um2_per_um3": {"400 to 700 nm": 7.4, "700 to 1350 nm": 2.0}, "mean_interband_ε2_from_800_to_2500_nm": 15}, "ground_state": {"method": "r²SCAN+rVV10", "program": "dft", "energy_above_hull_meV_per_atom": 22, "magnetic_order": "none"}, "notes_on_the_results": {"notes": ["In this method it is a semimetal, whose few free carriers depend on how the Fermi level is smeared. Their plasma energy comes out about 0.5 eV (0.5 across c and 0.4 along c), which is too rough to count as a value, and the plasmon gets none either.", "Up to 8 eV, the mean ε₂ of the transitions between bands has a local peak of 37 at 2.4 eV. It is already over 1 at 0.3 eV, the lowest energy that is looked at, so no onset is given.", "At 633 nm, depending on the polarisation, it reflects 59% across c and 51% along c, a contrast of 9 points by the unrounded values.", "The absorption of a small sphere of it in water has no strong, clear peak between 0.5 and 5 eV, but rises to 104 μm² per μm³ by 5 eV. The sphere's plasmon needs ε₁ near −3.5 and a small ε₂.", "From 6.96 eV to 7.68 eV, ε₁ is negative for one polarisation and positive for another, and that is the widest of several such stretches. But to count as hyperbolic it has to be larger in size than ε₂ in both, and no such range is 0.05 eV wide. Within that stretch it comes nearest at 7.24 eV, where ε is −0.68 + 2.6i across c and 0.64 + 2.5i along c.", "The remaining notes are on the crystal's structure and ground state.", "Learned potentials relaxed some other structures of this formula and put them higher, and DFT didn't calculate them, so one may still be lower.", "The ground state's bands, in r²SCAN+rVV10, touch or overlap only slightly, and that functional can close a real gap."]}, "run_times": {"this_property": ["r²SCAN+rVV10 single point with independent-particle optics (12 atoms, 144 k-points, 92 empty bands): 34 min on 4 vCPUs (AMD EPYC)."]}}